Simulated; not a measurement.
{"formula": "RbAl(NH2)4", "space_group": "P4/n", "property": "electric field gradients and quadrupole couplings", "method": {"name": "r²SCAN+rVV10", "program": "dft", "known_error": "In our tests on 74 crystals, 83 quadrupole couplings of various elements lay typically 10% from the measured ones, and within 25% four times in five, though small ones can be far off."}, "notes": ["The gradients are for atoms at rest. Vzz is the tensor's principal value of largest size. A coupling is the size of eQVzz/h, for the isotope's tabulated quadrupole moment Q (Stone, IAEA, INDC(NDS)-0833, 2021). A site's number counts its element's sites in the structure's order.", "Our tests had no ²H, and no ¹⁴N in a molecule. Where water or a CH₃, NH₃ or NH₄ group turns, a measured coupling is an average, and can be far smaller.", "The remaining notes are on the crystal's structure and ground state.", "The gap in r²SCAN+rVV10 is typically 20 to 30% too narrow, by our tests."], "values": {"sites": {"Rb": {"Vzz_1e21_V_per_m2": 5.84, "asymmetry": 0.0, "isotope": "87Rb", "quadrupole_coupling_size_MHz": 18.8, "highest_NQR_line_MHz": 9.42}, "Al": {"Vzz_1e21_V_per_m2": -0.81, "asymmetry": 0.0, "Vzz_axis": "along c", "isotope": "27Al", "quadrupole_coupling_size_MHz": 2.87, "highest_NQR_line_MHz": 0.861}, "N": {"Vzz_1e21_V_per_m2": -6.89, "asymmetry": 0.73, "isotope": "14N", "quadrupole_coupling_size_MHz": 3.4, "highest_NQR_line_MHz": 3.17}, "H1": {"Vzz_1e21_V_per_m2": 3.73, "asymmetry": 0.12, "isotope": "2H", "quadrupole_coupling_size_MHz": 0.257, "highest_NQR_line_MHz": 0.201}, "H2": {"Vzz_1e21_V_per_m2": 3.74, "asymmetry": 0.14, "isotope": "2H", "quadrupole_coupling_size_MHz": 0.259, "highest_NQR_line_MHz": 0.203}}}, "structure": {"origin_choice": 2, "cell": {"a": 7.181, "c": 5.164}, "sites": [["Rb", "2c", 0.25, 0.25, 0.232], ["Al", "2a", 0.25, 0.75, 0], ["N", "8g", 0.0788, 0.6523, 0.2308], ["H", "8g", 0.0381, 0.4236, 0.8008], ["H", "8g", 0.0665, 0.7141, 0.4066]], "relaxed_in": "r²SCAN+rVV10", "starting_structure": "a measured one from the Crystallography Open Database"}, "ground_state": {"method": "r²SCAN+rVV10", "program": "dft", "energy_above_hull_meV_per_atom": 0, "magnetic_order": "none"}, "notes_on_the_results": {"notes": ["By Löwdin's projections, Al's p orbital along the axis of Vzz holds 0.41 electrons, and the two across it 0.47 each on average. These counts move charge from anions to cations, so they compare only between sites with like neighbours, and to about 0.03 electron. In our tests an imbalance of under 0.2 electron followed the gradient poorly.", "The remaining notes are on the crystal's structure and ground state.", "Its volume ends 10% smaller than in the measured structure from which it began. The calculation leaves out thermal and zero-point expansion."]}, "run_times": {"this_property": ["r²SCAN+rVV10 single point with electric field gradients (28 atoms, 144 k-points): 5 s on 16 vCPUs (AMD EPYC).", "r²SCAN+rVV10 single point (28 atoms, 144 k-points): 6 s on 16 vCPUs (AMD EPYC).", "Together these used 2.9 vCPU-minutes."]}}